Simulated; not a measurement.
{"formula": "CaMg4Pt2", "space_group": "P4_2/mnm", "property": "plasma frequency and Fermi velocity", "method": {"name": "r²SCAN", "program": "The DFT code and BoltzTraP2 26.3.1", "known_error": "In our tests on 28 metals, its plasma frequencies missed the measured ones by 13% in the median and were mostly too high, most of all in the magnets Fe and FeSn, at 1.7 and 2.6 times the measured."}, "notes": ["BoltzTraP2 interpolated the bands from 1215 irreducible k-points. The sums over the Fermi surface are at 300 K, without spin–orbit coupling. The plasma frequency is Drude's, unscreened. All electrons are taken to have one mean free path λ, which isn't calculated. Correlations that make electrons heavier are left out."], "values": {"plasma_frequency_eV": 5.1, "rms_fermi_velocity_1e5_m_per_s": 7.31, "resistivity_times_mean_free_path_1e-16_ohm_m2": 15.0, "lowest_plasma_frequency_eV": 4.87, "highest_plasma_frequency_eV": 5.51, "resistivity_times_mean_free_path_along_best_axis_1e-16_ohm_m2": 12.6, "resistivity_times_mean_free_path_along_worst_axis_1e-16_ohm_m2": 16.6}, "structure": {"cell": {"a": 8.132, "c": 4.351}, "sites": [["Ca", "2a", 0, 0, 0], ["Mg", "8i", 0.168, 0.585, 0], ["Pt", "4f", 0.2689, 0.2689, 0]], "relaxed_in": "r²SCAN", "starting_structure": "a calculated one from the Alexandria database"}, "ground_state": {"method": "r²SCAN", "program": "dft", "energy_above_hull_meV_per_atom": 45, "magnetic_order": "none"}, "notes_on_the_results": {"notes": ["The plasma frequency is 4.87 eV in the ab plane and 5.51 along c, with a root mean square of 5.10. On their own k-mesh, these sums have 0.38 states per eV and atom at the Fermi level.", "The resistivity times λ is 16.6 × 10⁻¹⁶ Ω m² in the ab plane and 12.6 along c, with a harmonic mean of 15.0."]}, "run_times": {"this_property": ["r²SCAN single point with band energies, 10 runs (14 atoms, 160 k-points): from 7 s (bands at 40 k-points) to 39 s (bands at 608 k-points) on 16 vCPUs, summing to 3.2 min.", "BoltzTraP2, band interpolation and Boltzmann transport, 5 runs (14 atoms, 8 bands): from 7 s (40 irreducible k-points) to 21 s (1,215 irreducible k-points) on 4 vCPUs (AMD EPYC), summing to 63 s.", "Together these used 56 vCPU-minutes."]}}